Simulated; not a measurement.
{"formula": "MgMnCu4In2", "space_group": "P4/mmm", "property": "magnetocrystalline anisotropy and orbital moments", "method": {"name": "r²SCAN with spin–orbit coupling, in the projected form, by second variation, summed by tetrahedra", "program": "dft", "known_error": "On 20 ferromagnetic metals in our tests, given their measured structures and orders, it had the measured easy direction for 16 and the anisotropy constant within a factor of two for 10, but another order can reverse its sign. r²SCAN has no unique form for spins that can tilt. On 60 random magnets with small cells, in the DFT code but with smearing, older PAW data and coarser k-meshes, the spin–orbit part in its multicollinear form, which we trust less, differed from the projected form's by a median of 21%, and had the other sign for 6. In the projected form, second variation came within 10% of self-consistent runs for 56 of the 58 of those that had both."}, "notes": ["The anisotropy is for 0 K, and includes the dipolar energy. We haven't tested the orbital moments against measurements.", "The remaining notes are on the crystal's structure and ground state.", "r²SCAN can give a metal moments that are too large, or that the real one lacks, and can choose the wrong order."], "caution": "Some of these results are doubtful; see the notes after them.", "values": {"anisotropy_constant_MJ_per_m3": 0.0006, "anisotropy_energy_meV_per_magnetic_atom": 0.0004, "easy_axis": "c", "direction_is_clear_of_the_k_point_error": false, "spin_magnetisation_T": 0.39, "orbital_moments_μB": {"spins along c": {"Mn": 0.01}, "spins along a": {"Mn": 0.009}}}, "structure": {"cell": {"a": 4.434, "c": 6.181}, "sites": [["Mg", "1a", 0, 0, 0], ["Mn", "1d", 0.5, 0.5, 0.5], ["Cu", "4i", 0, 0.5, 0.2601], ["In", "1b", 0, 0, 0.5], ["In", "1c", 0.5, 0.5, 0]], "relaxed_in": "r²SCAN", "starting_structure": "a calculated one from the Open Quantum Materials Database"}, "ground_state": {"method": "r²SCAN", "program": "dft", "energy_above_hull_meV_per_atom": 46, "magnetic_order": "ferromagnetic"}, "notes_on_the_results": {"notes": ["Spin–orbit coupling is added to the collinear state by second variation. In r²SCAN the spin moments within atomic spheres are Mn 4.00 μB.", "The easy axis comes out as c. Spins at right angles to it, along a, cost 0.0004 meV per magnetic atom more, so K = 0.0006 MJ/m³, to within about 0.0114 from the k-points and how they are summed. K is too near its error, so which direction is easier isn't settled.", "In meV per magnetic atom, the energy along a less that along c is made of +0.0307 from spin–orbit coupling in second variation with smearing, −0.0069 from removing the smearing and −0.0233 from the dipolar fields between the atoms (without a sample's shape). Half the change in each element's spin–orbit energy is Mg −0.0002, Mn +0.0155, Cu −0.0071, In +0.0222. That splits what two elements cause together equally between them, and would add up to the first part if second order were exact.", "Orbital moments are means over a site's atoms, projected on orthogonalised (Löwdin) atomic orbitals, in second variation, and positive where parallel to the atom's spin.", "The anisotropy field 2|K|/M would be 0.0037 T and the hardness 0.07, but no field, magnetic hardness or energy product is given as a value, since K's sign isn't settled.", "The dipolar part is summed over the spin density of the run without spin–orbit coupling. It leaves out each atom's field on itself, taking an atom to be all the points that lie nearest to it. With touching spheres as the atoms, it would be −0.0236 meV per magnetic atom, in place of −0.0233.", "In its projected form, r²SCAN sees the spin density only along the direction that is being tested, so a tilt of the spins away from that direction has no exchange field.", "The finest k-mesh has 3,456 points. The directions' energies are summed on it by tetrahedra, which have no smearing but converge more slowly with the k-mesh. The density, the spin and orbital moments and the elements' shares have a Gaussian smearing of 0.1 eV. The PAW data and the cutoff, of 528 eV, are the defaults of the DFT code."]}, "run_times": {"this_property": ["r²SCAN single point (8 atoms, 432 k-points, spin-polarised): 27 s on 4 vCPUs (Intel Xeon).", "NumPy and SciPy, dipolar sum over the spin density: 5 s on 4 vCPUs (Intel Xeon).", "r²SCAN single point with force-theorem magnetic anisotropy, continued from the converged state (8 atoms, 432 k-points, 3,456-point k-mesh for the non-self-consistent bands, spin-polarised): 4.3 min on 4 vCPUs (Intel Xeon).", "Together these used 19 vCPU-minutes."]}}